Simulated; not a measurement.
{"formula": "Cu(IO3)2", "space_group": "P2_1", "property": "refractive index and optical absorption", "method": {"name": "r²SCAN by independent particles, moved to HSE06's gap, without excitons, local fields, phonons or spin–orbit coupling", "program": "dft", "known_error": "We have no test on magnets, and in our tests on 54 other crystals with direct gaps over 1.2 eV, it missed the refractive index measured below the gap by 3% on average."}, "notes": ["The onsets share the error of HSE06's gap. In our tests on nine magnetic oxides of copper, HSE06's gap was always wider than the measured one, by 1.4 eV on average.", "The remaining notes are on the crystal's structure and ground state.", "r²SCAN can choose the wrong magnetic order, or give one to a crystal that really has none."], "caution": "Some of these results are doubtful; see the notes after them.", "values": {"refractive_index_at_long_wavelengths": 1.99, "electronic_permittivity": 3.97, "refractive_index_at_589_nm": 2.04, "refractive_index_at_589_nm_by_polarisation": {"along b": 1.9, "at 30° from c": 2.08, "at 37° from a": 2.13}, "birefringence_at_long_wavelengths": 0.208, "birefringence_at_589_nm": 0.229, "abbe_number": 27, "onset_of_direct_absorption_at_1_per_μm_eV": 3.75, "onset_above_band_gap_eV": 0.02, "onset_of_direct_absorption_at_10_per_μm_eV": 4.16, "direct_absorption_at_589_nm_per_μm": 0, "efficiency_of_an_ideal_solar_cell_0.5_μm_thick_by_direct_absorption_percent": 0.4}, "measured": ["Measured: refractive index 2 (α, single crystal, at 589 nm, greatest principal value).", "Measured: refractive index 1.88 (α, single crystal, at 589 nm, least principal value).", "Measured: refractive index 1.94 (α, single crystal, at 589 nm, middle principal value)."], "structure": {"cell": {"a": 5.598, "b": 5.124, "c": 9.278, "beta": 96.77}, "sites": [["Cu", "2a", 0.2193, 0, 0.2457], ["I", "2a", 0.2573, 0.0842, 0.9018], ["I", "2a", 0.2663, 0.5948, 0.5676], ["O", "2a", 0.0212, 0.7888, 0.6203], ["O", "2a", 0.0893, 0.3176, 0.7761], ["O", "2a", 0.1407, 0.1984, 0.067], ["O", "2a", 0.3477, 0.8019, 0.4189], ["O", "2a", 0.4574, 0.7519, 0.0869], ["O", "2a", 0.4991, 0.725, 0.7052]], "relaxed_in": "r²SCAN", "starting_structure": "a calculated one from the Materials Project"}, "ground_state": {"method": "r²SCAN", "program": "dft", "energy_above_hull_meV_per_atom": 0, "magnetic_order": "antiferromagnetic"}, "notes_on_the_results": {"notes": ["Every transition is moved up by 2.28 eV, which makes the least direct gap 3.73 eV, as in HSE06. That is also its band gap.", "The transition across r²SCAN's least direct gap is weak: its Kane energy 2|p|²/m is 0.02 eV, as a mean over polarisations. The first transition at that point whose mean Kane energy is 1 eV or more lies 2.54 eV higher.", "The polarisations' onsets lie close together: their spread, from where one reaches 1 per μm to where all do, is 0.05 eV.", "Up to 11 eV, the mean ε₂, smoothed, has a peak of 5.1 at 8.1 eV.", "The shift exceeds the gap that it corrects, so the strength of the absorption near the edge is uncertain. Where that absorption is strong, the index is uncertain too, even at long wavelengths. In a magnet one shift for all transitions is crude, and those within an ion's own shell, which colour many such crystals, are missing. Local fields, which are strong in a molecule or a molecular ion, would lower the index most along its bonds, and can halve the birefringence. If p, d or f levels of I form a band edge, spin–orbit coupling mixes them, which can brighten a weak or forbidden transition, though not one that parity forbids.", "The remaining notes are on the crystal's structure and ground state.", "Without a U, the gap in r²SCAN of a compound with moments on an open d shell can be several times too narrow."]}, "run_times": {"this_property": ["HSE06 single point with band energies (36 atoms, 18 k-points, bands at 6 k-points, spin-polarised): 2.0 min on 32 vCPUs (AMD EPYC).", "r²SCAN single point with independent-particle optics, 2 runs (36 atoms, 84 k-points, spin-polarised): 94 s (1 k-point for the optics, 47 empty bands) and 51 min (111 empty bands) on 16 vCPUs (AMD EPYC).", "Together these used 15 vCPU-hours."]}}